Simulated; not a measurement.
{"formula": "Ge5SbTe4", "space_group": "I4/mmm", "property": "Mössbauer parameters", "of": {"nucleus": "121Sb"}, "method": {"name": "r²SCAN+rVV10", "program": "dft", "known_error": "In our tests its isomer shifts missed 16 measured ones by 0.5 mm/s on average, and its quadrupole couplings missed 83 measured ones of various elements, three of them Sb's, by 10% in the median."}, "notes": ["The parameters are for atoms at rest. Velocities are for the γ ray of 37.13 keV. The coupling is eQVzz, for the ground level's tabulated quadrupole moment Q of −543 mb (Stone, IAEA, INDC(NDS)-0833, 2021).", "The isomer shift is against InSb, from the density at the nucleus by a straight line that is fitted to the measured shifts of 16 sites. In our tests that line put InSb itself at +0.47 mm/s, and not at zero. How well it ranks similar crystals hasn't been tested.", "Spin–orbit coupling is left out, which can move the gradients at and beside Sb and Te. In our tests it moved some heavy elements' by next to nothing, and Bi's in Bi₂Se₃ by over half."], "values": {"sites": {"Sb": {"isomer_shift_mm_per_s": -1.25, "quadrupole_coupling_mm_per_s": 5.11, "Vzz_1e21_V_per_m2": -11.6, "asymmetry": 0, "Vzz_axis": "along c (towards a neighbouring Ge)"}}}, "structure": {"cell": {"a": 4.144, "c": 29.729}, "sites": [["Ge", "2a", 0, 0, 0], ["Ge", "4e", 0, 0, 0.2014], ["Ge", "4e", 0, 0, 0.4028], ["Sb", "2b", 0, 0, 0.5], ["Te", "4e", 0, 0, 0.1002], ["Te", "4e", 0, 0, 0.2998]], "relaxed_in": "r²SCAN+rVV10", "starting_structure": "a guess, made by putting other elements into a known structure and scaling its cell"}, "ground_state": {"method": "r²SCAN+rVV10", "program": "dft", "energy_above_hull_meV_per_atom": 100, "magnetic_order": "none"}, "notes_on_the_results": {"notes": ["By Löwdin's projections, Sb's valence shell holds 1.64 s and 3.16 p electrons, of which the p orbital along the axis of Vzz holds 1.12 electrons, and the two across it 1.02 each on average. These counts move charge from anions to cations, so they compare only between sites with like neighbours, and to about 0.03 electron. In our tests an imbalance of under 0.2 electron followed the gradient poorly. In a few test crystals an s electron was worth about −19 mm/s of shift, and a p electron +1."]}, "run_times": {"this_property": ["r²SCAN+rVV10 single point with electric field gradients, 2 runs (10 atoms): 13 s (675 k-points) and 20 s (1,600 k-points) on 16 vCPUs (AMD EPYC).", "r²SCAN+rVV10 single point (10 atoms, 400 k-points): 43 s on 4 vCPUs (AMD EPYC).", "Together these used 12 vCPU-minutes."]}}